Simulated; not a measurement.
{"formula": "AlCrF5", "space_group": "Immm", "property": "magnetocrystalline anisotropy and orbital moments", "method": {"name": "r²SCAN with spin–orbit coupling, in the projected form, by second variation", "program": "dft", "known_error": "Our tests hardly cover such a crystal, and so don't give its error. r²SCAN has no unique form for spins that can tilt. On 60 random magnets with small cells, in the DFT code but with older PAW data and coarser k-meshes, the spin–orbit part in its multicollinear form, which we trust less, differed from the projected form's by a median of 21%, and had the other sign for 6. In the projected form, second variation came within 10% of self-consistent runs for 56 of the 58 of those that had both."}, "notes": ["These values belong to the calculated collinear order, which may well not be the real one, and another order would have others.", "The anisotropy field is 2K/M, the magnetic hardness is √(K/μ₀M²), and the bound on the energy product is for a coercivity as large as that field.", "The anisotropy is for 0 K, and includes the dipolar energy. We haven't tested the orbital moments against measurements.", "The remaining notes are on the crystal's structure and ground state.", "In our tests on five chlorides and bromides, the gap in r²SCAN with a U was up to 1.5 eV too narrow. We have tested no fluoride, whose gap may be several eV too narrow.", "r²SCAN+U can choose the wrong magnetic order, or give one to a crystal that really has none."], "caution": "Some of these results are doubtful; see the notes after them.", "structure": {"cell": {"a": 3.611, "b": 6.213, "c": 7.468}, "sites": [["Al", "2a", 0, 0, 0], ["Cr", "2c", 0.5, 0.5, 0], ["F", "2b", 0, 0.5, 0.5], ["F", "4g", 0, 0.291, 0], ["F", "4i", 0, 0, 0.2393]], "relaxed_in": "r²SCAN+U (U = 1 eV on Cr)", "starting_structure": "a calculated one from the Materials Project"}, "values": {"anisotropy_constant_MJ_per_m3": 0.23, "anisotropy_energy_meV_per_magnetic_atom": 0.12, "easy_axis": "b", "hard_axis": "c", "direction_is_clear_of_the_known_error": null, "anisotropy_field_T": 1.0, "magnetic_hardness_parameter": 0.97, "bound_on_the_energy_product_kJ_per_m3": 62, "spin_magnetisation_T": 0.56, "orbital_moments_μB": {"spins along b": {"Cr": -0.033}, "spins along a": {"Cr": -0.024}}}, "ground_state": {"method": "r²SCAN+U", "program": "dft", "energy_above_hull_meV_per_atom": 29, "magnetic_order": "ferromagnetic", "kind_of_order_is_decided_in_this_method": false}, "notes_on_the_results": {"notes": ["These values may be far off, even in sign, since it is an insulator whose Cr has 4 of one spin's d orbitals, and none of the other's, over 80% full.", "Spin–orbit coupling is added to the collinear state by second variation. In r²SCAN the spin moments within atomic spheres are Cr 3.11 μB. This calculation leaves out the U, so its moments and gap differ from the ground state's. Without spin–orbit coupling, and on a rough k-mesh, the gap is about 1.0 eV.", "The easiest direction comes out as b. Spins along a cost 0.121 meV per magnetic atom more, and along c, the hardest, 0.533. The barrier between the first two is K = 0.232 MJ/m³. In our tests on insulators semilocal functionals have missed by as much as this K, so which direction is easiest is in some doubt.", "In meV per magnetic atom, the energy along a less that along b is made of +0.158 from spin–orbit coupling in second variation and −0.036 from the dipolar fields between the atoms (without a sample's shape). Half the change in each element's spin–orbit energy is Al +0.000, Cr +0.159, F +0.000. That splits what two elements cause together equally between them, and would add up to the first part if second order were exact.", "Orbital moments are means over a site's atoms, projected on orthogonalised (Löwdin) atomic orbitals, in second variation, and positive where parallel to the atom's spin.", "The dipolar part is summed over the spin density of the run without spin–orbit coupling. It leaves out each atom's field on itself, taking an atom to be all the points that lie nearest to it. With touching spheres as the atoms, it would be −0.018 meV per magnetic atom, in place of −0.036.", "In its projected form, r²SCAN sees the spin density only along the direction that is being tested, so a tilt of the spins away from that direction has no exchange field.", "The finest k-mesh has 1,080 points, with a smearing of 0.05 eV. The directions are compared by their free energies at that smearing. The PAW data and the cutoff, of 627 eV, are the defaults of the DFT code.", "The remaining notes are on the crystal's structure and ground state.", "The lowest calculated mixture of competing phases rests on the fitted energy of Cr, with which that metal's compounds are usually off by 0.1 eV for each of its atoms, and seldom by over 0.3. Alloys and other metal-rich compounds of Cr are left out in r²SCAN+U, and one of them might lower the mixture.", "The magnetic order is undecided, since the lowest states are too close to rank with confidence.", "The gap depends on the order: in r²SCAN+U and on the same k-points, another state, with opposed spins and no net moment, has a gap that is 0.17 eV wider."]}, "run_times": {"this_property": ["r²SCAN single point (7 atoms, 135 k-points, spin-polarised): 9 s on 4 vCPUs (Intel Xeon).", "NumPy and SciPy, dipolar sum over the spin density: 3 s on 4 vCPUs (Intel Xeon).", "r²SCAN single point with force-theorem magnetic anisotropy, continued from the converged state (7 atoms, 135 k-points, 1,080-point k-mesh for the non-self-consistent bands, spin-polarised): 53 s on 4 vCPUs (Intel Xeon).", "Together these used 4.3 vCPU-minutes."]}}